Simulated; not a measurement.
{"film": "amorphous In–W–Zn oxide (In:W:Zn = 3:1:2)", "defect": "one added H", "series": "Added H atoms in amorphous In–W–Zn oxide (In:W:Zn = 3:1:2), from site to site", "method": "Plane-wave PAW DFT in our DFT code, at the one k-point (¼, ¼, ¼) and at the film's own fixed lattice. r²SCAN found the structures, with the middle of a smooth cutoff at 330 eV in the searches and then at 540 eV. HSE06, DD-PBE0 and HISS are single points at those structures, at 510 eV. DD-PBE0 has 1/ε∞ = 0.254 of exact exchange, by the film's calculated ε∞, and HISS is a double range-separated hybrid. An even number of electrons was relaxed without spin, and then tested for a lower magnetic state in r²SCAN, but in the hybrids' single points only at saddles with a narrow gap, and where W has about a fifth or more of r²SCAN's highest filled level. \"HSE06, relaxed\" is no single point, but has each structure converged again in HSE06. At each charge DFT relaxed starting structures about the site, and for a full shell that stayed there a learned potential proposed more. The lowest form at the site was taken, which needn't be the lowest in the cell. Where hops were searched, it then settled, step by step, into any lower minimum that it reaches with its electrons kept, either over less than 0.2 eV or, if that minimum is no hop away, by a way no higher than its lowest hop. Values are for the settled form unless they say otherwise. No search was made for single electrons on one or two W ions, which r²SCAN may not hold. H was searched throughout one sphere, of radius 3.5 Å about an O, so its forms lie at different places. At +1 it's a hydroxyl. At −1 it was searched as H⁻ on metal, and separately as a hydroxyl beside two electrons that metals trap within 4.2 Å of the H, and a level takes the lower of those in each method unless it says otherwise. That second search mostly began by drawing two metals together as the O between them made way, or by making room for a lone pair on any Sn, Sb or Ge. It had no learned potential, hops or settling, so how fast its form arises is unknown, and charge 0 wasn't started from it. A hop moves an O or H by over 1.5 Å to another site, or changes what an H is bonded to. It keeps any trapped electrons at every minimum and saddle on its way, and in r²SCAN has a barrier back of at least 0.15 eV. Its barrier is r²SCAN's highest saddle over the start, with no zero-point energy or correction for images. Where it has several, those within 0.1 eV of that one were tested too, and some lower ones, as where its prefactor is large. Its rate adds the waiting time over any of them that lengthens the wait by a quarter or more in some method. An untested one may still be the slowest. A rate is along that one way, and counts no time in any minimum but the start. A hop's end may fall further. A single hop may be undone, so these aren't the activation energies of diffusion. Climbing-image nudged elastic bands (NEBs) ran towards the likeliest neighbouring minima. A saddle was sought at each hump, and any that converged was relaxed down both sides, until saddles, or NEBs with no hump, joined the two ends, or a few rounds had run. The lowest hops found are given, with each sort of end in turn. Rates are from harmonic transition-state theory with quantum modes and no thermal expansion, times Skodje and Truhlar's tunnelling factor for a parabolic barrier. A prefactor is one saddle's rate divided by exp(−barrier/kT), so it includes the zero-point energy, which the barrier leaves out. Every method's rate has r²SCAN's prefactor, in which any other mode within 15 cm⁻¹ of zero counts as 15. The modes are the whole cell's, at the lower cutoff. Structures and charges are r²SCAN's. A metal counts as bonded to O and to H within 2.65 and 2.45 Å for In, 2.55 and 2.25 Å for W and 2.5 and 2.25 Å for Zn. A bond to O is broken or made if it passes that by 0.15 Å on both sides. Coordinates are in Å from the O, the vacant site, the H or the middle of two H.", "film's_making": "The film is modelled by 6 cubic and periodic cells of 155 atoms, with no surface and no hydrogen of their own. They're fully oxidised (In at +3, W at +6, Zn at +2), so no cation dopes them, and they have no carriers. A learned potential cooled each from a melt, at 30 K/ps from 1,900 to 700 K, at no pressure. Its cations began mixed at random, and cells so small can't show whether they would separate. r²SCAN relaxed the cells to zero pressure, though a cube keeps a shear stress, mostly of 1 to 2 GPa, and aged them: it put a vacancy (neutral, and +2) or a proton at each O, or a hydride beside each metal atom, relaxed, undid that and relaxed again, and kept forms that were over 0.04 eV lower with no O–O or metal–metal bond. A wider search can still find lower ones. A sputtered or ALD film isn't made so, and its structure may differ.", "known_errors": "A random sample of defects was repeated, across some tens of amorphous oxides of In or Sn with various other cations. At the same structures, 55 r²SCAN barriers differed in VASP by 0.04 eV (root mean square; 5% of their mean). Against the RPA at the same structures, 227 barriers differed by 14% of their mean in r²SCAN, 8% in HSE06, 7% in DD-PBE0 and 18% in HISS (root mean squares). On average r²SCAN's were 7% lower, and HISS's 7% higher. The following tests are of the same methods in amorphous In–Ga–Zn oxides, and not in this film. At 34 sites r²SCAN's search was repeated with twice the effort and another seed. Of their 50 lowest barriers, 37 stayed within 0.05 eV. The rest moved by a median of 24%, and three several-fold, mostly as the defect began in another form. At the full cutoff and with opposite finite differences, 12 hops' r²SCAN prefactors moved by 0.08 of a decade (root mean square; 20%), but the harmonic approximation itself wasn't tested. Converged again in cells eight times as large, in r²SCAN at the lower cutoff, 61 barriers moved by 0.10 eV (root mean square; 12% of their mean), and most where the defect rearranges the film widely. Nine more had saddles whose filled level lay over r²SCAN's conduction edge or within 0.3 eV of it, and at least four of those ionised. Even with their electrons kept at the defect, the nine fell by 25% on average (17% in HSE06 at those structures), and two by over 75%. ", "lab_check": "Nothing that this method gives for defects in this film has been checked against measurements. Against six measured amorphous oxides with Sn or Mg, HSE06's gaps were on average 31% too narrow, and HISS's and DD-PBE0's 12 and 15% off (root mean squares). What follows is of the same method in oxides of In, Ga and Zn alone. We found no measurement of single hops in a film, or of H⁻'s, so only H⁺'s long-range diffusion was tested. For H⁺ in crystalline In₂O₃, HSE06's diffusivity at 450 °C was 6 times the measured one, within our bar of 30 times, but its activation energy was 44% (0.21 eV) too high, which misses our bar of 25%. In amorphous InGaZnO₄, HSE06's diffusivity (a geometric mean of eight cells) was off from four measured ones by a factor of 12 (from the logarithms' root mean square), within the bar of 30, being about 12 times too low at 100 °C and 19 times too high at 400. Its activation energy was 54% (0.44 eV) over the slope through those four, which misses the bar of 25%, and the other methods' were 46 to 68% over. The search was widened after the first comparison, in which HSE06 had a factor of 14 and 61%. The four are from one study, by way of a later paper's figure, of films rich in H whose ratio we took to be 1:1:1, and don't lie on one line: deuterium's slope up to 200 °C is 0.89 eV, and H's from 300 °C is 1.29. In crystalline ZnO, where we set no bar as measured slopes disagree, HSE06's diffusivity at 300 °C was about 85 times two measured ones, which traps may lower. Models of films' anneals and transistors' drift that were built on like calculations have missed their tests against measurements.", "cell": {"atoms": "In30 W10 Zn20 O95", "side_Å": 12.83, "film's_density_g/cm³": 6.67}, "site": "cell 1, site 86, an O that was chosen at random, apart from its cell's others", "charges": [{"charge": "+1", "start": {"hydrogen_is": "a hydroxyl", "hydrogen": [{"nearest_O_Å": 0.975, "next_O_Å": 2.01, "between_those_O_Å": 2.91, "nearest_O's_metals": "Zn at 2.01 Å (4 O), In at 2.27 Å (6 O), In at 2.39 Å (5 O)", "Bader_charge_e": 0.6}]}, "search": "17 relaxations at neighbouring places, 32 NEBs and 34 saddles", "hops": [{"hop": "the proton moves to another O", "saddles_on_the_way": 1, "H_moves_Å": [3.08], "film's_change": {"furthest_move": "O by 0.78 Å", "move_over_0.5_Å": "1 O", "bonds_broken": "1 In–O", "bonds_made": "1 W–O"}, "saddle": {"its_unstable_mode_moves_most": "H", "hydrogen": [{"nearest_O_Å": 1.074, "next_O_Å": 1.45, "between_those_O_Å": 2.42, "nearest_O's_metals": "W at 1.89 Å (5 O), In at 2.29 Å (6 O)", "Bader_charge_e": 0.63}], "atoms_within_3.5_Å_of_the_moving_H_xyz": "H 0.00 0.00 0.00; O -0.76 0.02 0.76; O 0.96 -0.77 -0.75; In -0.18 -2.18 0.45; Zn 2.58 -0.16 0.12; O -2.23 0.01 -1.33; W -2.49 0.68 0.42; O 0.47 2.11 -1.64; O 1.11 -1.88 2.13; O -2.02 2.34 0.77; In 0.52 -1.49 -2.81; O 2.65 1.97 0.01; In -1.39 1.55 -2.69; O -2.27 -2.53 0.44; O -0.61 -2.96 -1.71", "imaginary_wavenumber_cm⁻¹": 217}, "end": {"hydrogen_is": "a hydroxyl", "hydrogen": [{"nearest_O_Å": 0.975, "next_O_Å": 1.86, "between_those_O_Å": 2.78, "nearest_O's_metals": "W at 2.02 Å (6 O), In at 2.19 Å (6 O)", "Bader_charge_e": 0.63}]}, "end_over_the_start_eV": {"r²SCAN": 0.65, "HSE06": 0.68, "DD-PBE0": 0.68, "HISS": 0.63, "HSE06, relaxed": 0.67}, "barrier_eV": {"r²SCAN": 0.87, "HSE06": 0.89, "DD-PBE0": 0.9, "HISS": 0.97, "HSE06, relaxed": 0.88}, "barrier's_range_across_methods": {"eV": 0.1, "percent_of_their_mean": 11}, "zero-point_change_eV": -0.09, "rates": {"100 °C": {"prefactor_THz": 45.0, "log10_of_the_rate_per_second": {"r²SCAN": 1.9, "HSE06": 1.7, "DD-PBE0": 1.6, "HISS": 0.5, "HSE06, relaxed": 1.7}, "range_in_decades": 1.4, "H's_rate_over_D's": 2.1}, "250 °C": {"prefactor_THz": 22.0, "log10_of_the_rate_per_second": {"r²SCAN": 5.0, "HSE06": 4.8, "DD-PBE0": 4.7, "HISS": 4.0, "HSE06, relaxed": 4.8}, "range_in_decades": 1.0, "H's_rate_over_D's": 1.7}, "400 °C": {"prefactor_THz": 14.0, "log10_of_the_rate_per_second": {"r²SCAN": 6.6, "HSE06": 6.5, "DD-PBE0": 6.5, "HISS": 5.9, "HSE06, relaxed": 6.5}, "range_in_decades": 0.8, "H's_rate_over_D's": 1.5}}}, {"hop": "the proton moves to another O", "saddles_on_the_way": 1, "H_moves_Å": [1.96], "film's_change": {"furthest_move": "O by 0.29 Å"}, "saddle": {"its_unstable_mode_moves_most": "H", "hydrogen": [{"nearest_O_Å": 1.22, "next_O_Å": 1.31, "between_those_O_Å": 2.45, "nearest_O's_metals": "In at 2.10 Å (5 O), In at 2.15 Å (6 O), In at 2.37 Å (6 O)", "Bader_charge_e": 0.6}], "atoms_within_3.5_Å_of_the_moving_H_xyz": "H 0.00 0.00 0.00; O -0.43 0.18 -1.13; O 0.33 -0.79 0.99; In -0.17 -1.90 -0.99; O -0.29 2.12 0.52; In -2.08 1.43 -0.56; Zn 1.85 -0.19 2.06; O -2.89 -0.10 0.79; O 1.91 -2.20 -1.29; In -0.81 -2.09 2.35; O -1.34 -3.07 0.28; O 1.98 1.93 1.98; In -0.10 1.43 -3.12; W 1.08 3.13 0.98", "imaginary_wavenumber_cm⁻¹": 1314}, "end": {"hydrogen_is": "a hydroxyl", "hydrogen": [{"nearest_O_Å": 0.98, "next_O_Å": 1.74, "between_those_O_Å": 2.51, "nearest_O's_metals": "In at 2.16 Å (5 O), In at 2.26 Å (6 O), In at 2.27 Å (6 O)", "Bader_charge_e": 0.61}]}, "end_over_the_start_eV": {"r²SCAN": 0.41, "HSE06": 0.43, "DD-PBE0": 0.44, "HISS": 0.49, "HSE06, relaxed": 0.43}, "barrier_eV": {"r²SCAN": 1.05, "HSE06": 1.14, "DD-PBE0": 1.15, "HISS": 1.31, "HSE06, relaxed": 1.13}, "barrier's_range_across_methods": {"eV": 0.26, "percent_of_their_mean": 23}, "zero-point_change_eV": -0.14, "rates": {"100 °C": {"prefactor_THz": 1600.0, "log10_of_the_rate_per_second": {"r²SCAN": 1.0, "HSE06": -0.1, "DD-PBE0": -0.3, "HISS": -2.5, "HSE06, relaxed": 0.0}, "range_in_decades": 3.5, "H's_rate_over_D's": 8.5}, "250 °C": {"prefactor_THz": 240.0, "log10_of_the_rate_per_second": {"r²SCAN": 4.3, "HSE06": 3.4, "DD-PBE0": 3.3, "HISS": 1.7, "HSE06, relaxed": 3.5}, "range_in_decades": 2.5, "H's_rate_over_D's": 3.7}, "400 °C": {"prefactor_THz": 100.0, "log10_of_the_rate_per_second": {"r²SCAN": 6.1, "HSE06": 5.5, "DD-PBE0": 5.4, "HISS": 4.2, "HSE06, relaxed": 5.6}, "range_in_decades": 2.0, "H's_rate_over_D's": 2.7}}}, {"hop": "the proton moves to another O", "saddles_on_the_way": 4, "at_the_highest": "a rearrangement on the way", "H_moves_Å": [3.55], "film's_change": {"furthest_move": "Zn by 1.11 Å", "move_over_0.5_Å": "1 Zn and 1 O", "bonds_broken": "1 In–O and 1 Zn–O", "bonds_made": "1 In–O and 1 Zn–O"}, "saddle": {"its_unstable_mode_moves_most": "Zn", "hydrogen": [{"nearest_O_Å": 0.981, "next_O_Å": 1.82, "between_those_O_Å": 2.62, "nearest_O's_metals": "Zn at 1.98 Å (3 O), W at 2.19 Å (6 O), In at 2.20 Å (5 O)", "Bader_charge_e": 0.62}], "atoms_within_3.5_Å_of_the_moving_H_xyz": "H 0.00 0.00 0.00; O -0.25 -0.87 -0.38; O 1.17 1.33 -0.38; O 1.26 -0.30 1.83; Zn 0.19 -0.36 -2.24; In -2.42 -0.71 -0.09; W 1.10 -2.20 0.72; O -1.80 -0.05 1.89; W 2.39 0.81 0.77; O 2.40 -1.15 -0.24; Zn -0.31 0.63 2.87; O -0.22 -2.41 1.91; O -2.91 1.09 -0.91; O -0.73 1.04 -3.17", "imaginary_wavenumber_cm⁻¹": 64}, "end": {"hydrogen_is": "a hydroxyl", "hydrogen": [{"nearest_O_Å": 0.982, "next_O_Å": 1.77, "between_those_O_Å": 2.71, "nearest_O's_metals": "W at 1.90 Å (6 O)", "Bader_charge_e": 0.62}]}, "end_over_the_start_eV": {"r²SCAN": 1.25, "HSE06": 1.36, "DD-PBE0": 1.37, "HISS": 1.51, "HSE06, relaxed": 1.35}, "barrier_eV": {"r²SCAN": 1.4, "HSE06": 1.46, "DD-PBE0": 1.47, "HISS": 1.63, "HSE06, relaxed": 1.46}, "barrier's_range_across_methods": {"eV": 0.23, "percent_of_their_mean": 15}, "zero-point_change_eV": -0.01, "other_saddles_that_slow_it": [{"over_r²SCAN's_highest_eV": {"r²SCAN": -0.02, "HSE06": 0.04, "DD-PBE0": 0.05, "HISS": 0.1}, "imaginary_wavenumber_cm⁻¹": 678, "zero-point_change_eV": -0.14, "prefactor_THz": {"100 °C": 140.0, "250 °C": 46.0, "400 °C": 25.0}}], "rates": {"100 °C": {"prefactor_THz": 3.4, "log10_of_the_rate_per_second": {"r²SCAN": -6.4, "HSE06": -7.3, "DD-PBE0": -7.3, "HISS": -9.7, "HSE06, relaxed": -7.2}, "range_in_decades": 3.2, "H's_rate_over_D's": 1.1}, "250 °C": {"prefactor_THz": 3.3, "log10_of_the_rate_per_second": {"r²SCAN": -1.0, "HSE06": -1.7, "DD-PBE0": -1.7, "HISS": -3.4, "HSE06, relaxed": -1.6}, "range_in_decades": 2.4, "H's_rate_over_D's": 1.1}, "400 °C": {"prefactor_THz": 3.2, "log10_of_the_rate_per_second": {"r²SCAN": 2.0, "HSE06": 1.5, "DD-PBE0": 1.4, "HISS": 0.1, "HSE06, relaxed": 1.5}, "range_in_decades": 1.9, "H's_rate_over_D's": 1.1}}, "notes": ["Its rates, and H's over D's (in r²SCAN), count the other saddle given too, while the barrier and the prefactor beside them are those of r²SCAN's highest alone. A height over it is from single points at both saddles, as the search left them, with spin tested only at a narrow gap. Relaxed HSE06 takes HSE06's."]}]}, {"charge": "−1", "start": {"hydrogen_is": "H on metal", "hydrogen": [{"nearest_O_Å": 2.175, "its_metals": "In at 1.71 Å (5 O), W at 2.04 Å (5 O)", "Bader_charge_e": -0.39}]}, "search": "22 relaxations at neighbouring places, 14 NEBs and 17 saddles", "ionising": "It can give electrons to the conduction band, as it becomes a hydroxyl. In r²SCAN the lowest such way found has its top 1.17 eV over the start. That is only an upper bound, and has no rate, since the band lies well over its true edge at this k-point.", "hops": [{"hop": "H moves among the metals", "saddles_on_the_way": 1, "H_moves_Å": [3.34], "film's_change": {"furthest_move": "O by 0.92 Å", "move_over_0.5_Å": "4 O and 1 In", "bonds_broken": "1 Zn–O", "bonds_made": "1 In–O"}, "saddle": {"its_unstable_mode_moves_most": "H", "hydrogen": [{"nearest_O_Å": 2.177, "its_metals": "In at 1.79 Å (4 O), In at 2.09 Å (5 O)", "Bader_charge_e": -0.39}], "atoms_within_3.5_Å_of_the_moving_H_xyz": "H 0.00 0.00 0.00; In 0.01 1.63 -0.74; In 1.63 -1.07 -0.76; O -1.77 -0.36 1.22; O 1.76 0.84 -1.62; O 2.23 -0.61 1.24; O 0.41 -2.58 0.37; O -1.94 1.36 -1.55; Zn -1.52 -2.33 0.60; O 1.51 2.55 0.51; O 0.14 0.14 3.06; W -1.48 0.73 2.67; In 0.99 -1.74 2.47; In -3.19 0.33 -0.18; O -2.91 -1.71 -0.85", "imaginary_wavenumber_cm⁻¹": 74}, "end": {"hydrogen_is": "H on metal", "hydrogen": [{"nearest_O_Å": 2.399, "its_metals": "In at 1.88 Å (5 O), In at 2.02 Å (5 O)", "Bader_charge_e": -0.45}]}, "end_over_the_start_eV": {"r²SCAN": 0.7, "HSE06": 0.83, "DD-PBE0": 0.84, "HISS": 1.1, "HSE06, relaxed": 0.82}, "barrier_eV": {"r²SCAN": 0.99, "HSE06": 1.02, "DD-PBE0": 1.03, "HISS": 1.16, "HSE06, relaxed": 1.03}, "barrier's_range_across_methods": {"eV": 0.17, "percent_of_their_mean": 16}, "zero-point_change_eV": -0.04, "rates": {"100 °C": {"prefactor_THz": 5.0, "log10_of_the_rate_per_second": {"r²SCAN": -0.7, "HSE06": -1.0, "DD-PBE0": -1.2, "HISS": -2.9, "HSE06, relaxed": -1.2}, "range_in_decades": 2.2, "H's_rate_over_D's": 1.2}, "250 °C": {"prefactor_THz": 4.1, "log10_of_the_rate_per_second": {"r²SCAN": 3.1, "HSE06": 2.8, "DD-PBE0": 2.7, "HISS": 1.5, "HSE06, relaxed": 2.7}, "range_in_decades": 1.6, "H's_rate_over_D's": 1.2}, "400 °C": {"prefactor_THz": 3.7, "log10_of_the_rate_per_second": {"r²SCAN": 5.1, "HSE06": 4.9, "DD-PBE0": 4.9, "HISS": 3.9, "HSE06, relaxed": 4.9}, "range_in_decades": 1.2, "H's_rate_over_D's": 1.1}}}, {"hop": "from H on metal to a hydroxyl", "saddles_on_the_way": 1, "H_moves_Å": [2.5], "film's_change": {"furthest_move": "O by 0.34 Å"}, "saddle": {"its_unstable_mode_moves_most": "H", "hydrogen": [{"nearest_O_Å": 1.501, "its_metals": "In at 1.93 Å (5 O)", "Bader_charge_e": 0.03}], "atoms_within_3.5_Å_of_the_moving_H_xyz": "H 0.00 0.00 0.00; O 1.08 -1.03 0.15; In -0.98 1.01 -1.32; O -0.79 -0.73 2.21; O 1.28 1.82 -1.13; O 0.18 -0.11 -2.68; O -2.48 -1.08 0.04; W -2.28 -0.02 1.57; In 0.71 -1.90 -1.89; In 0.09 -2.50 1.41; Zn 2.71 -0.44 1.05; O -1.93 1.72 1.86; O -0.44 -3.29 -0.71", "imaginary_wavenumber_cm⁻¹": 1183}, "end": {"hydrogen_is": "a hydroxyl", "hydrogen": [{"nearest_O_Å": 0.973, "next_O_Å": 2.21, "between_those_O_Å": 2.67, "nearest_O's_metals": "Zn at 1.99 Å (4 O), In at 2.30 Å (6 O), In at 2.38 Å (5 O)", "Bader_charge_e": 0.58}], "trapped_electrons": {"of_the_highest_filled_level": "In with 5 O has 31% (and gains 0.87 e), W with 5 O has 7% (and gains 0.08 e)", "closest_of_those_metals": "In–W at 3.07 Å, against 3.49 in the perfect film"}}, "end_over_the_start_eV": {"r²SCAN": -0.22, "HSE06": -0.27, "DD-PBE0": -0.25, "HISS": -0.07, "HSE06, relaxed": -0.27}, "barrier_eV": {"r²SCAN": 1.02, "HSE06": 1.14, "DD-PBE0": 1.16, "HISS": 1.46, "HSE06, relaxed": 1.15}, "barrier's_range_across_methods": {"eV": 0.44, "percent_of_their_mean": 37}, "zero-point_change_eV": -0.1, "rates": {"100 °C": {"prefactor_THz": 480.0, "log10_of_the_rate_per_second": {"r²SCAN": 0.8, "HSE06": -0.8, "DD-PBE0": -1.0, "HISS": -5.1, "HSE06, relaxed": -0.9}, "range_in_decades": 5.9, "H's_rate_over_D's": 3.9}, "250 °C": {"prefactor_THz": 140.0, "log10_of_the_rate_per_second": {"r²SCAN": 4.3, "HSE06": 3.1, "DD-PBE0": 3.0, "HISS": 0.1, "HSE06, relaxed": 3.1}, "range_in_decades": 4.2, "H's_rate_over_D's": 2.3}, "400 °C": {"prefactor_THz": 85.0, "log10_of_the_rate_per_second": {"r²SCAN": 6.3, "HSE06": 5.4, "DD-PBE0": 5.2, "HISS": 3.0, "HSE06, relaxed": 5.3}, "range_in_decades": 3.3, "H's_rate_over_D's": 1.9}}, "notes": ["At the end, in r²SCAN, the highest filled level lies over the conduction edge or within 0.3 eV of it, so in a larger cell the band may take its electrons."]}]}], "note_on_the_runs": "A run of rough relaxations has up to four, with the time of all and the steps of the longest.", "run_times": ["rough r²SCAN relaxations of a search, in our DFT code, 11 runs (156 atoms): 267 to 2,460 s each on 4 vCPUs (AMD EPYC, Intel Xeon).", "rough r²SCAN bands, with their saddles and descents, in our DFT code, 46 runs (156 atoms): 143 to 6,986 s each on 4 vCPUs (AMD EPYC, Intel Xeon).", "r²SCAN saddle search and single point, in our DFT code, 6 runs (156 atoms): 387 to 1,010 s each on 8 vCPUs (AMD EPYC, Intel Xeon).", "single points in HSE06, DD-PBE0, HISS, with the search for lower states, in our DFT code, 7 runs (156 atoms): 771 to 2,287 s each on 16 vCPUs (AMD EPYC, Intel Xeon).", "HSE06 saddle search and single point, in our DFT code, 5 runs (156 atoms): 939 to 2,913 s each on 16 vCPUs (AMD EPYC, Intel Xeon).", "r²SCAN relaxation and single point, in our DFT code, 5 runs (156 atoms): 276 to 775 s each on 8 vCPUs (AMD EPYC, Intel Xeon).", "single points in HSE06, DD-PBE0, HISS, with the search for lower states, in our DFT code, 3 runs (156 atoms): 43 to 65 s each on one H100.", "HSE06 relaxation and single point, in our DFT code (156 atoms): 25 s on one H100.", "the whole cell's rough r²SCAN force constants, by finite differences, in our DFT code, 9 runs (156 atoms): 147 to 194 s each on one H100.", "HSE06 relaxation and single point, in our DFT code, 4 runs (156 atoms): 423 to 714 s each on 16 vCPUs (AMD EPYC, Intel Xeon).", "single points in r²SCAN, HSE06, DD-PBE0, HISS, with the search for lower states, in our DFT code, 3 runs (156 atoms): 46 to 60 s each on one H100."]}